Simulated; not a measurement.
{"formula": "Nb2NiAu", "space_group": "P4/mmm", "property": "magnetic ground state among collinear orders", "method": {"name": "r²SCAN", "program": "dft", "known_error": "On metals of V to Ni other than oxides and halides in our tests, it told rightly whether a magnet has a net moment or is an antiferromagnet in 82 of 96, made strong magnets' net moments 14% too large on average, and gave moments to 13 of 22 that have no magnetic order. Its competing phases and elements may have used any of our builds. Put on one zero, their energies agreed within 0.13 meV per atom in nine of ten, but about one magnetic run in fifty ended in another state."}, "notes": ["The moments are spins alone, and a site's is that within a sphere whose radius is about 0.4 of its atom's shortest bond.", "The values with spin–orbit coupling rest on a further run, with no atom moved and the spins started along c. All the others leave it out.", "Plain r²SCAN's moments in the antiferromagnetic metals that we tested were about right where the measured ones are large, but 1 to 2 μB too high where those are about 2 μB or less. Plain r²SCAN also gives moments, small or large, to many metals that have no magnetic order."], "caution": "Some of these results are doubtful; see the notes after them.", "values": {"magnetic_order": "antiferromagnetic", "kind_of_order_is_decided_in_this_method": false, "net_moment_μB_per_formula_unit": 0.0, "site_moments_μB": {"Ni": [0.4, -0.4]}, "with_spin_orbit": {"sizes_of_spin_moments_μB": {"Ni": 0.45}}, "without_it_on_the_same_k_points": {"sizes_of_spin_moments_μB": {"Ni": 0.45}}, "list_of_orders": [{"order": "the ground state's order (spins opposed in all of the Ni–Ni pairs at 3.91 Å)", "energy_meV_per_magnetic_atom": -1.0}, {"order": "no moments", "energy_meV_per_magnetic_atom": 0}]}, "structure": {"cell": {"a": 3.904, "c": 4.121}, "sites": [["Nb", "2e", 0, 0.5, 0.5], ["Ni", "1a", 0, 0, 0], ["Au", "1c", 0.5, 0.5, 0]], "relaxed_in": "r²SCAN", "starting_structure": "a calculated one from the Alexandria database"}, "ground_state": {"method": "r²SCAN", "program": "dft", "energy_above_hull_meV_per_atom": 89}, "notes_on_the_results": {"notes": ["By their coarse meshes of k-points, the list's energies can be several meV off.", "The magnetic order is undecided, since the lowest states are too close to rank with confidence. The values are for one of them. Spins are opposed in all of the Ni–Ni pairs at 3.90 Å and in all at 4.12 Å. The spins form alternating (111) layers, 2.3 Å apart. Only some starts reach its moments, and DFT often gives such a metal moments that the real one lacks, so this one's may not be real.", "This is the lowest state found from nine collinear starts. The list's distances and energies, per Ni, are from rougher runs with fewer k-points, on the structure relaxed from parallel spins. With the two compared states relaxed and with the full k-points, this state lies 2.6 meV per Ni below the state without moments."]}}